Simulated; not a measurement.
{"title": "On fluorinated α-Al₂O₃(0001), with 10.2 F per nm², one Al atom takes 3 CH₃COO in exchange for the surface's halide", "sort": "ligand exchange", "process": "A model of a step in thermal atomic layer etching. Materials and reagents are varied systematically, so this pair needn't be a known or workable etch.", "surface": "fluorinated α-Al₂O₃(0001), with 10.2 F per nm². The reacting atom is one of the top Al atoms, chosen for its bonds to F. As prepared it has 2 O and 2 F as neighbours, of which 1 F is terminal. But the starting surface here is a rebuilt form that a search found, 0.97 eV below the prepared one in r²SCAN+rVV10, in which the Al atom has moved 5.5 Å and has 3 F and 3 O as neighbours.", "notation": "Each energy is that of its equation's right side less the left, so it's negative where energy is released. What isn't in square brackets is a gas.", "series": [{"series": "On fluorides and fluorinated surfaces, a metal atom takes 3 CH₃COO in exchange for the surface's halide", "what_changes": "the surface", "here": "fluorinated α-Al₂O₃(0001), with 10.2 F per nm²"}, {"series": "On fluorinated α-Al₂O₃(0001), with 10.2 F per nm², one Al atom takes 3 of an anionic ligand in exchange for the surface's halide", "what_changes": "the ligand", "here": "CH₃COO"}, {"series": "On fluorinated α-Al₂O₃(0001), with 10.2 F per nm², one Al atom takes one CH₃COO after another", "what_changes": "their number", "here": 3}, {"series": "On fluorides and fluorinated surfaces, a metal atom takes as many CH₃COO as its valence", "what_changes": "the surface", "here": "fluorinated α-Al₂O₃(0001), with 10.2 F per nm²"}], "method": {"slab": "The slab was cut from the bulk crystal, with 4 Al–O₃–Al layers, of which the lowest is held. Some of the top layer's O were each exchanged for two F, at places that were sought with the learned potential PET-MAD and ranked in r²SCAN+rVV10. Its back has the same ending, which is held too. For this record DFT relaxed all but the 42 held atoms of the slab's 154 (Al₅₆O₇₀F₂₈), in a periodic cell of 12.58 by 12.58 Å at 120° (1.37 nm²) that is 30 Å high.", "dft": "Plane-wave PAW DFT in our DFT code, with a cutoff of 570 eV (around which the plane waves fade out), the Γ point alone, Gaussian smearing of 0.02 eV and a dipole correction. Each gas is one molecule in a box, at the same cutoff. Structures were converged on r²SCAN+rVV10's own forces, to 0.03 eV/Å unless a doubt says otherwise, by our optimiser, in which a learned potential only chooses the next point. Each energy is then a single point with a search for lower electronic states, magnetic ones included. The values in HSE06-D3(BJ), rev-vdW-DF2, RPBE and ωB97M-V are such single points on r²SCAN+rVV10's structures, and not those methods' own minima or saddles. RPBE has no dispersion term, so can put a state that dispersion binds, as it does a large adsorbed molecule, far too high.", "search": "Each changed surface was searched with the potential PET-MAD-S 1.6, learned from r²SCAN without spin, with D3(BJ) added, in 432 to 672 relaxations from random starts, short hot dynamics, ligands placed anew and hops of anions. Only forms in which every ligand is whole and bonded to the reacting atom, and no other metal atom has moved by over 1.6 Å, were counted. Those counts include a deeper search, from new starts and with more moves of anions, for the starting surface, the surface with 2 CH₃COO on its Al atom and 2 F fewer, the surface with 3 CH₃COO on its Al atom and 3 F fewer and the surface without its Al atom and 3 F. The prepared surface stays the start unless DFT puts another form over 0.1 eV lower. A further search began from a form of the state before that DFT had relaxed. The vacancy was also searched without the limit on moves, which found nothing over 0.1 eV below the given form. More starts were then made from these states' forms and their relatives' (with other ligands, or more or fewer, on this slab or a like one), and most were first relaxed and ranked with a second learned potential. Such a start led DFT to the given form of [the starting surface] and [the surface without its Al atom and 3 F]. This record's counts and times leave out that ranking, and the starts that weren't kept. Molecules' shapes and spins were searched with the learned potential OrbMol-v2. DFT relaxed the lowest one or few of each, and its own lowest is given. A lower form may exist."}, "known_errors": ["This sort missed our check against the temperatures at which chlorosilanes and TiCl₄ begin to etch fluoride powders, which tests only an order. Over 17 cases, the energy of an atom's whole removal from one flat face in r²SCAN+rVV10 put 28 of 38 like pairs (74%) in the measured order, where the mark was 75% and chance gives 50%. Those cases rest on seven slabs, and no other ligand or sort of surface was tested.", "A search with twice the effort and another seed led DFT to a form of one of the changed surfaces over 0.1 eV lower in 11 of 46 repeated cases (by up to 1.33 eV). Those repeats were made without any deeper search. On halides, slabs with 1.5 to 2.1 times the atoms changed 12 cases' energies by 0.076 eV on average (2.1% of their mean size), and by at most 0.22. VASP, on the same structures and where it found the same total moments, changed 26 cases' energies by 0.035 eV on average (1.3% of their mean size), and by at most 0.18. A finer k-mesh changed 24 cases' energies by 0.007 eV on average (0.2% of their mean size), and by at most 0.08.", "With two or more ligands on the atom, one search alone can miss a far lower form. ", "Molecules and crystals passed our check of the changes between like cases, against measured or tabulated enthalpies, which include the vibrations that these energies lack. r²SCAN+rVV10's mean errors, with their shares of the enthalpies' mean size, were 0.17 eV (5%) for 19 sublimations of halides, 0.10 eV (9%) for 13 gaseous dimers and adducts, 0.31 eV (33%) for 9 gas reactions that each exchange two to four F for Cl (half of it from InF₃ alone) and 0.33 eV (35%) for 4 reactions that form gaseous acetylacetonates. In the first two groups its values mostly lie above the enthalpies. On r²SCAN+rVV10's structures the four shares were 4, 8, 50 and 52% in HSE06-D3(BJ); 11, 10, 39 and 46% in rev-vdW-DF2; 43, 42, 41 and 53% in RPBE; 4, 5, 35 and 24% in ωB97M-V.", "Energies are electronic ones, extrapolated to no smearing, with no zero-point, thermal or entropy terms and no spin–orbit coupling. They hold for this slab and coverage, and the slab's size wasn't varied for this case.", "These are differences between minima. No barrier was calculated, nor any decomposition of the ligands, and each gas is the one written molecule, though some would condense or form larger ones."], "values": [{"quantity": "energy to take up the last ligand from its acid", "definition": "[the surface with 2 CH₃COO on its Al atom and 2 F fewer] + CH₃COOH → [the surface with 3 CH₃COO on its Al atom and 3 F fewer] + HF", "eV": {"r²SCAN+rVV10": 0.13, "HSE06-D3(BJ)": 0.13, "rev-vdW-DF2": 0.2, "RPBE": 0.78, "ωB97M-V": 0.07}, "agreement": "The 4 methods with dispersion agree on the sign, and span 0.13 eV, or 100% of r²SCAN+rVV10's value. RPBE, without dispersion, has the same sign as r²SCAN+rVV10."}, {"quantity": "energy for the atom to leave with its ligands", "definition": "[the surface with 3 CH₃COO on its Al atom and 3 F fewer] → [the surface without its Al atom and 3 F] + Al(CH₃COO)₃", "eV": {"r²SCAN+rVV10": 5.58, "HSE06-D3(BJ)": 5.6, "rev-vdW-DF2": 5.0, "RPBE": 2.95, "ωB97M-V": 5.59}, "agreement": "The 4 methods with dispersion agree on the sign, and span 0.60 eV, or 11% of r²SCAN+rVV10's value. RPBE, without dispersion, has the same sign as r²SCAN+rVV10."}, {"quantity": "energy for the atom to leave as its plain halide", "definition": "[the starting surface] → [the surface without its Al atom and 3 F] + AlF₃", "eV": {"r²SCAN+rVV10": 4.46, "HSE06-D3(BJ)": 4.29, "rev-vdW-DF2": 3.89, "RPBE": 2.86, "ωB97M-V": 4.3}, "agreement": "The 4 methods with dispersion agree on the sign, and span 0.57 eV, or 13% of r²SCAN+rVV10's value. RPBE, without dispersion, has the same sign as r²SCAN+rVV10."}, {"quantity": "energy of the whole removal from this site", "definition": "[the starting surface] + 3 CH₃COOH → [the surface without its Al atom and 3 F] + Al(CH₃COO)₃ + 3 HF", "eV": {"r²SCAN+rVV10": 4.01, "HSE06-D3(BJ)": 3.88, "rev-vdW-DF2": 3.66, "RPBE": 3.03, "ωB97M-V": 3.88}, "agreement": "The 4 methods with dispersion agree on the sign, and span 0.35 eV, or 9% of r²SCAN+rVV10's value. RPBE, without dispersion, has the same sign as r²SCAN+rVV10."}], "notes": ["With 3 CH₃COO, 1 of the surface's own F has gone to a new site, and that state's energy includes this, on which the methods can differ much."], "states": {"about": "All of these are r²SCAN+rVV10's, unless a key names another method. An atom's number is its place in the cell, and a bonded neighbour is any atom within about 1.3 times the sum of the covalent radii. A slab's gap and edges are those of the whole thin slab at its k-points, surface states and underside included, so they aren't the material's own. Where a molecule has no bound empty level, its LUMO is a state of its box. The dipole is the whole cell's, and is positive where its positive end is on top. Numbers differ from state to state. Positions are those of the reacting atom, its ligands and their bonded neighbours, or of the atoms around a vacancy, with the vacuum along +z.", "each": [{"state": "the starting surface", "formula": "Al₅₆O₇₀F₂₈", "other_starts_relaxed_by_dft_lie_higher_by_eV": [0.2, 0.27, 0.4, 0.97], "bonded_neighbours_Å": {"Al144": "F136 1.73, F149 1.85, F150 1.91, O127 1.89, O125 1.92, O121 1.93"}, "bonds_that_tie_it_to_the_surface_Å": {"Al144": [1.73, 1.85, 1.89, 1.91, 1.92, 1.93]}, "bader_charges_e": {"Al144": 2.62}, "gap_eV": {"r²SCAN+rVV10": 5.84, "HSE06-D3(BJ)": 6.89}, "band_edges_from_the_vacuum_eV": {"r²SCAN+rVV10": {"highest_filled": -8.89, "lowest_empty": -3.05}, "HSE06-D3(BJ)": {"highest_filled": -9.8, "lowest_empty": -2.9}}, "dipole_e_Å": 0.89, "positions_Å": "O121 10.51 3.51 14.92; O125 9.64 1.13 14.73; O127 12.09 1.51 14.76; F136 9.49 2.67 16.96; Al144 10.77 1.96 16.04; F149 10.54 0.27 16.77; F150 12.40 2.51 16.88"}, {"state": "the surface with 2 CH₃COO on its Al atom and 2 F fewer", "formula": "Al₅₆C₄H₆O₇₄F₂₆", "other_starts_relaxed_by_dft_lie_higher_by_eV": [0.24, 0.24, 0.28, 0.31, 1.52, 1.52, 1.6, 1.86], "bonded_neighbours_Å": {"Al143": "F135 1.77, O160 1.86, O156 1.87, O127 1.88, O121 1.91, O125 2.03"}, "bonds_that_tie_it_to_the_surface_Å": {"Al143": [1.77, 1.88, 1.91, 2.03]}, "ligands'_bonds_to_metal_atoms_Å": ["CH₃COO: O153–Al144 1.76, O156–Al143 1.87", "CH₃COO: O160–Al143 1.86, O163–Al142 1.79"], "rise_from_its_starting_place_Å": 0.1, "bader_charges_e": {"Al143": 2.61, "O153": -1.4, "O156": -1.35, "O160": -1.39, "O163": -1.38, "sum over the ligands": -1.69}, "gap_eV": {"r²SCAN+rVV10": 5.43, "HSE06-D3(BJ)": 6.76}, "dipole_e_Å": 1.86}, {"state": "the surface with 3 CH₃COO on its Al atom and 3 F fewer", "formula": "Al₅₆C₆H₉O₇₆F₂₅", "other_starts_relaxed_by_dft_lie_higher_by_eV": [0.06, 0.1, 0.2, 0.25, 1.22, 1.31, 1.48, 1.51], "bonded_neighbours_Å": {"Al143": "O166 1.84, O127 1.84, O162 1.85, O152 1.94, O121 1.95, O125 2.04"}, "bonds_that_tie_it_to_the_surface_Å": {"Al143": [1.84, 1.95, 2.04]}, "ligands'_bonds_to_metal_atoms_Å": ["CH₃COO: O152–Al140 2.07, O152–Al143 1.94, C153–Al140 2.34, O155–Al140 1.86", "CH₃COO: O159–Al144 1.85, O162–Al143 1.85", "CH₃COO: O166–Al143 1.84, O169–Al142 1.79"], "rise_from_its_starting_place_Å": 0.13, "bader_charges_e": {"Al143": 2.61, "O152": -1.41, "O155": -1.32, "O159": -1.36, "O162": -1.39, "O166": -1.39, "O169": -1.38, "sum over the ligands": -2.57}, "gap_eV": {"r²SCAN+rVV10": 4.71, "HSE06-D3(BJ)": 6.02}, "band_edges_from_the_vacuum_eV": {"r²SCAN+rVV10": {"highest_filled": -7.11, "lowest_empty": -2.4}, "HSE06-D3(BJ)": {"highest_filled": -7.98, "lowest_empty": -1.96}}, "dipole_e_Å": 2.33, "positions_Å": "O121 10.50 3.50 14.85; O125 9.68 1.13 14.90; O127 12.23 1.48 15.04; Al140 8.90 4.06 15.49; Al142 9.82 -0.63 15.31; Al143 10.92 2.14 16.17; Al144 13.91 1.35 15.93; O152 9.29 2.73 17.03; C153 9.15 3.76 17.79; C154 9.26 3.68 19.26; O155 8.84 4.82 17.19; H156 9.93 2.87 19.54; H157 9.59 4.64 19.66; H158 8.26 3.47 19.65; O159 13.92 2.89 16.95; C160 13.02 3.59 17.46; C161 13.39 4.65 18.43; O162 11.78 3.41 17.20; H163 12.67 5.47 18.42; H164 14.40 5.02 18.21; H165 13.41 4.20 19.42; O166 11.18 0.88 17.50; C167 10.85 -0.30 17.76; C168 11.55 -1.04 18.83; O169 9.95 -0.91 17.07; H170 12.48 -1.42 18.37; H171 11.86 -0.37 19.63; H172 10.96 -1.88 19.18"}, {"state": "CH₃COOH", "formula": "C₂H₄O₂", "bonded_neighbours_Å": {"H1": "O2 0.97"}, "bader_charges_e": {"H1": 0.59, "O5": -1.23}}, {"state": "HF", "formula": "HF", "bonded_neighbours_Å": {"H1": "F2 0.92"}, "bader_charges_e": {"H1": 0.72, "F2": -0.72}}, {"state": "the surface without its Al atom and 3 F", "formula": "Al₅₅O₇₀F₂₅", "other_starts_relaxed_by_dft_lie_higher_by_eV": [0.55, 0.56, 0.66, 0.76, 0.76, 0.93], "bonded_neighbours_Å": {"O125": "Al143 1.69, Al119 1.81, Al106 1.92", "O127": "Al144 1.74, Al113 1.78, Al106 1.87", "O121": "Al141 1.74, Al117 1.78, Al106 1.86", "Al141": "F147 1.64, F134 1.88, O133 1.74, O121 1.74", "Al143": "O125 1.69, O120 1.70, O129 1.71", "F148": "Al144 1.64", "Al119": "O133 1.77, O125 1.81, O88 1.90, O101 1.94, O98 2.00, F136 1.81", "F136": "Al119 1.81, Al110 1.83"}, "gap_eV": {"r²SCAN+rVV10": 5.66, "HSE06-D3(BJ)": 6.65}, "dipole_e_Å": 0.97, "positions_Å": "Al119 8.04 1.61 13.92; O121 10.47 3.60 14.77; O125 9.54 1.13 14.81; O127 12.18 1.55 14.78; F136 6.96 0.37 14.67; Al141 8.96 3.99 15.53; Al143 9.84 -0.53 15.00; F148 13.44 2.67 17.14"}, {"state": "Al(CH₃COO)₃", "formula": "AlC₆H₉O₆", "bonded_neighbours_Å": {"Al1": "O2 1.91, O12 1.91, O16 1.91, O19 1.92, O9 1.92, O5 1.92, C10 2.25, C3 2.25, C17 2.26"}, "bader_charges_e": {"Al1": 2.58, "O2": -1.33, "O5": -1.33, "O9": -1.33, "O12": -1.33, "O16": -1.33, "O19": -1.33}, "homo_lumo_gap_eV": {"r²SCAN+rVV10": 6.48, "HSE06-D3(BJ)": 7.86}, "positions_Å": "Al1 8.79 10.17 10.18; O2 7.61 8.72 10.59; C3 8.61 8.11 11.08; C4 8.47 6.77 11.70; O5 9.72 8.72 11.03; H6 7.99 6.88 12.67; H7 7.82 6.14 11.08; H8 9.44 6.31 11.84; O9 7.48 11.52 9.82; C10 7.61 11.89 11.03; C11 6.85 13.04 11.60; O12 8.45 11.23 11.73; H13 6.44 12.76 12.56; H14 6.07 13.36 10.92; H15 7.55 13.86 11.77; O16 9.20 9.69 8.37; C17 10.17 10.51 8.42; C18 11.10 10.70 7.28; O19 10.32 11.13 9.53; H20 11.92 9.98 7.39; H21 10.60 10.50 6.34; H22 11.53 11.70 7.30"}, {"state": "AlF₃", "formula": "AlF₃", "bonded_neighbours_Å": {"Al1": "F4 1.63, F3 1.63, F2 1.63"}, "bader_charges_e": {"Al1": 2.6, "F4": -0.87}}]}, "run_times": ["r²SCAN+rVV10 relaxation in our DFT code, with the learned potential PET-MAD choosing the steps, 46 runs (150 to 172 atoms): 62 to 571 s each on 16 vCPUs (AMD EPYC, AMD EPYC 9755, Intel Xeon, Intel Xeon 6975P-C).", "r²SCAN+rVV10 single point in our DFT code, with a search for lower electronic states, 45 runs (150 to 172 atoms): 54 to 299 s each on 16 vCPUs (AMD EPYC, AMD EPYC 9755, Intel Xeon, Intel Xeon 6975P-C).", "search for low forms with the learned potential PET-MAD and D3(BJ), 15 runs (150 to 172 atoms): 729 to 7,473 s each on 16 vCPUs (AMD EPYC, Intel Xeon).", "search for low forms with the learned potential PET-MAD and D3(BJ), 2 runs (154 atoms): 2,964 to 3,187 s each on 32 vCPUs (AMD EPYC, Intel Xeon).", "rev-vdW-DF2 single point in our DFT code, with a search for lower electronic states, 5 runs (150 to 172 atoms): 71 to 110 s each on 16 vCPUs (AMD EPYC, AMD EPYC 9755).", "RPBE single point in our DFT code, with a search for lower electronic states, 5 runs (150 to 172 atoms): 62 to 93 s each on 16 vCPUs (AMD EPYC 9755, Intel Xeon).", "HSE06-D3(BJ) single point in our DFT code, with a search for lower electronic states, 5 runs (150 to 172 atoms): 13 to 26 s each on one H100.", "ωB97M-V single point in our DFT code, with a search for lower electronic states, 5 runs (150 to 172 atoms): 30 to 37 s each on one H100.", "search for a molecule's low forms with the learned potential OrbMol-v2, 4 runs (2 to 22 atoms): 14 to 65 s each on 8 vCPUs (AMD EPYC, Intel Xeon).", "r²SCAN+rVV10 relaxation of a molecule in our DFT code, with the learned potential OrbMol-v2 choosing the steps, 4 runs (2 to 22 atoms): 12 to 75 s each on 16 vCPUs (AMD EPYC, Intel Xeon).", "r²SCAN+rVV10 single point of a molecule in our DFT code, with a search for lower electronic states, 3 runs (2 to 8 atoms): 29 to 40 s each on 8 vCPUs (AMD EPYC).", "rev-vdW-DF2 single point of a molecule in our DFT code, with a search for lower electronic states, 3 runs (2 to 8 atoms): 18 to 25 s each on 8 vCPUs (AMD EPYC).", "RPBE single point of a molecule in our DFT code, with a search for lower electronic states, 3 runs (2 to 8 atoms): 9 to 12 s each on 8 vCPUs (AMD EPYC).", "HSE06-D3(BJ) single point of a molecule in our DFT code, with a search for lower electronic states, 3 runs (2 to 8 atoms): 19 to 28 s each on 8 vCPUs (AMD EPYC).", "ωB97M-V single point of a molecule in our DFT code, with a search for lower electronic states, 3 runs (2 to 8 atoms): 63 to 117 s each on 8 vCPUs (AMD EPYC).", "r²SCAN+rVV10 single point of a molecule in our DFT code, with a search for lower electronic states (22 atoms): 110 s on 16 vCPUs (Intel Xeon).", "rev-vdW-DF2 single point of a molecule in our DFT code, with a search for lower electronic states (22 atoms): 52 s on 16 vCPUs (Intel Xeon).", "RPBE single point of a molecule in our DFT code, with a search for lower electronic states (22 atoms): 26 s on 16 vCPUs (Intel Xeon).", "HSE06-D3(BJ) single point of a molecule in our DFT code, with a search for lower electronic states (22 atoms): 84 s on 16 vCPUs (Intel Xeon).", "ωB97M-V single point of a molecule in our DFT code, with a search for lower electronic states (22 atoms): 206 s on 16 vCPUs (Intel Xeon)."]}